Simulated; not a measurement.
{"formula": "CuGaTeS", "space_group": "Cc", "property": "point defect", "of": {"defect": "Te vacancy"}, "method": {"name": "HSE06 supercell at one k-point, with the atoms held where r²SCAN left them after a search in PBEsol, and corrected for its size", "program": "VASP 6.6.1, with our DFT code for the band gap and the permittivities, and pydefect 0.10.1 for the correction", "known_error": "Seven anion vacancies' levels were 0.5 eV from measured ones on average."}, "notes": ["Charges from +2 to −4 were calculated, in a supercell of 48 atoms whose images lie 10.6 Å apart. There, at one mean-value k-point, away from Γ, VASP relaxed 23 defect structures with PBEsol, and then, with r²SCAN, the best at each charge that the defect held. A relaxation stops, often at its first step in the second functional, once it is predicted to gain under 4 meV more in the first or 8 meV in the second, and that gain is counted. One that runs out of steps may have up to 50 meV left. The size correction (after Kumagai and Oba) uses a static permittivity of 11.8 to 12.9 by axis.", "The remaining notes are on the crystal's structure and ground state.", "r²SCAN puts Cu's and Ag's filled d levels too high, so such a compound's gap is typically 0.6 to 1.1 eV too narrow, and can close."], "caution": "Some of these results are doubtful; see the notes after them.", "structure": {"cell": {"a": 8.021, "b": 8.025, "c": 6.854, "beta": 124.91}, "sites": [["Cu", "4a", 0, 0.1517, 0], ["Ga", "4a", 0.0433, 0.3916, 0.4996], ["Te", "4a", 0.1456, 0.1189, 0.7502], ["S", "4a", 0.1524, 0.3752, 0.2495]], "relaxed_in": "r²SCAN", "starting_structure": "a calculated one from the Open Quantum Materials Database"}, "values": {"host_band_gap_eV": 1.62, "stable_charges": [2, 0, -2], "further_charges_may_be_stable": true, "transition_levels": [{"charges": "+2/0", "above_valence_band_eV": 0.24, "below_conduction_band_eV": 1.39}, {"charges": "0/-2", "above_valence_band_eV": 1.22, "below_conduction_band_eV": 0.41}]}, "ground_state": {"method": "r²SCAN", "program": "our DFT code", "energy_above_hull_meV_per_atom": 40, "magnetic_order": "none"}, "notes_on_the_results": {"notes": ["VASP then ran HSE06 on seven of the defect's structures and on the perfect cell, with the atoms held. Those are the states that were stable in r²SCAN or might become so, and the hybrid hasn't tested any other charge. The valence-band top is the perfect cell's highest level, moved by r²SCAN's step from its k-point to the true top, and the gap of 1.6 eV is HSE06's by our DFT code. These values leave out spin–orbit coupling, which narrows the ground state's gap by 0.03 eV.", "As the Fermi level rises through the gap, the defect's charge goes from +2 to 0, then −2. (+2/0) lies 0.24 eV above the valence-band top and 1.39 eV below the conduction-band bottom. It takes more than one electron at once (negative U), and there the charge +1 lies 0.71 eV higher. (0/−2) lies 1.22 eV above the valence-band top and 0.41 eV below the conduction-band bottom. It takes more than one electron at once, but there the charge −1 lies 0.06 eV higher, so near that a negative U isn't shown.", "Counting from the valence-band top, the study from r²SCAN's energies, in the same gap, has (+2/0) at 0.24 eV; (0/−2) at 1.13 eV.", "At a charge of +2, its 2 nearest Cu (at first 2.59 Å away) move about 0.45 Å outwards, and its 2 nearest Ga (at first 2.61 Å away) move about 0.9 Å outwards. At a charge of 0, its 2 nearest Cu (at first 2.59 Å away) move about 0.45 Å outwards, and its 2 nearest Ga (at first 2.61 Å away) move about 0.5 Å inwards. At a charge of −2, one Cu atom nearby moves 2.0 Å, into the empty site, and then has 2 Ga at 2.42 Å, 1 Cu at 2.46 Å and 1 Te at 2.88 Å, while one other Cu atom moves 1.6 Å.", "That near the valence-band top, and at so high a charge, (+2/0) may not lie in the gap at all, given the error of the correction for the cell's size.", "At a charge of −2 it has in effect become Cu on Te's site beside a vacancy of Cu. No barrier to that change was calculated, so a plain vacancy may persist, with other levels. Only the nearest neighbours are listed, so longer bonds may be left out."]}, "run_times": {"this_property": ["Our DFT code, r²SCAN single point (8 atoms, 60 k-points): 13 s on 4 vCPUs (AMD EPYC).", "Our DFT code, HSE06 single point with band energies (8 atoms, 80 k-points, bands at 4 k-points): 2.7 min on 16 vCPUs (AMD EPYC).", "Our DFT code, r²SCAN single point with band energies (8 atoms, 5×5×5 k-mesh, bands at 4 k-points): 18 s on 4 vCPUs (AMD EPYC).", "Our DFT code, r²SCAN DFPT Γ-point phonons, permittivity and Born charges with their ground state (8 atoms, 128 k-points, further k-points of its own for the field's response): 3.0 min on 16 vCPUs (AMD EPYC).", "pydefect, finite-size charge corrections, 33 runs: 1 to 4 s each on 4 vCPUs (AMD EPYC), summing to 87 s.", "Its runs, timed or not, include those on the perfect crystal, and the semilocal search for the defect's structures."]}}